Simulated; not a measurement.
{"formula": "Ce2Ni21B6", "space_group": "Fm-3m", "property": "Bader charges", "method": {"name": "r²SCAN, with Bader's analysis of the density", "program": "our DFT code", "known_error": "In our tests on over 100 crystals, our DFT code's and VASP's mean charges of an element differed by 0.01 e in the median, and by about 0.3 e at most, in perchlorates, where our DFT code's match a calculation with all the electrons."}, "notes": ["Sites are numbered by element in the order of the structure's list, and are given only where an element's atoms differ by 0.05 e or more.", "A Bader charge is not an oxidation state: in a salt it's usually smaller, and in an alloy it also counts how the atoms share the space.", "Our own script averages the atoms' charges, and gives any maximum of the density on a bond between two like atoms of a non-metal or metalloid to those atoms.", "Electrons between the atoms, as in an electride, count as an atom's unless the density has a maximum there.", "The remaining notes are on the crystal's structure and ground state.", "r²SCAN leaves the 4f electron of trivalent Ce at the Fermi level, which can make an insulator a metal. A partly filled 4f shell has several states in r²SCAN, and a calculation can end in one that is up to 0.1 eV per atom above the lowest."], "values": {"mean_charges_e": {"Ce": 1.21, "Ni": -0.02, "B": -0.33}, "charges_of_unlike_sites_e": {"Ni1": 0.16, "Ni2": 0.03, "Ni3": -0.07}, "mean_basin_volumes_Å3": {"Ce": 16.1, "Ni": 10.5, "B": 7.5}}, "structure": {"cell": {"a": 10.598}, "sites": [["Ce", "8c", 0.25, 0.25, 0.25], ["Ni", "4a", 0, 0, 0], ["Ni", "32f", 0.3867, 0.3867, 0.3867], ["Ni", "48h", 0, 0.1686, 0.1686], ["B", "24e", 0.2682, 0, 0]], "relaxed_in": "r²SCAN", "starting_structure": "a measured one from the Crystallography Open Database"}, "ground_state": {"method": "r²SCAN", "program": "our DFT code", "energy_above_hull_meV_per_atom": 13, "magnetic_order": "none"}, "run_times": {"this_property": ["Our DFT code, r²SCAN single point with Bader charges (29 atoms, 7×7×7 k-mesh): 49 s on 16 vCPUs (AMD EPYC)."]}}